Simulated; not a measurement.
{"formula": "Ba4GaO", "space_group": "P2_1/m", "property": "a calculation that gave no result", "of": {"calculation": "small strains"}, "method": {"name": "small strains, for the crystal as relaxed in r²SCAN", "program": "The DFT code for the ground state"}, "notes": ["The remaining notes are on the crystal's structure and ground state.", "r²SCAN can give a metal moments that are too large, or that the real one lacks, and can choose the wrong order."], "caution": "The crystal's structure or ground state is in some doubt; see the notes after the results.", "structure": {"cell": {"a": 5.832, "b": 10.842, "c": 7.731, "beta": 91.03}, "sites": [["Ba", "2e", 0.242, 0.25, 0.2911], ["Ba", "2e", 0.7561, 0.25, 0.6127], ["Ba", "4f", 0.2535, 0.0644, 0.814], ["Ga", "2e", 0.7414, 0.25, 0.0334], ["O", "2e", 0.2069, 0.25, 0.6144]], "relaxed_in": "r²SCAN", "starting_structure": "a calculated one from the Alexandria database"}, "ground_state": {"method": "r²SCAN", "program": "dft", "energy_above_hull_meV_per_atom": 38, "magnetic_order": "ferromagnetic", "kind_of_order_is_decided_in_this_method": false}, "notes_on_the_results": {"notes": ["A strained cell's electrons did not reach self-consistency.", "The remaining notes are on the crystal's structure and ground state.", "The crystal's relaxation moved far from the starting structure.", "The magnetic order is undecided, since no order with opposed spins was tried."]}, "run_times": {"this_calculation": ["r²SCAN relaxation in a fixed cell for the elastic constants, with its SCF unconverged, 10 runs (12 atoms, 480 k-points, spin-polarised): from 9.5 min to 34 min on 16 vCPUs (AMD EPYC), summing to 3.4 h.", "r²SCAN relaxation in a fixed cell for the elastic constants, 6 runs (12 atoms, 480 k-points, spin-polarised): from 9.8 min (5 steps) to 24 min (8 steps) on 16 vCPUs (AMD EPYC), summing to 1.8 h.", "Together these used 82 vCPU-hours."]}}